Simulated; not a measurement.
{"formula": "Ba8Pt3P", "space_group": "R-3m", "property": "surface energy and work function", "of": {"face": "(0 0 0 1)", "termination": "4 Ba, with Pt3P at 1.67 Å beneath it as cut"}, "method": {"name": "r²SCAN+rVV10 on a slab", "program": "dft", "known_error": "In our r²SCAN tests, work functions were 0.2 eV too low on average and up to 0.7 (37 faces of 16 crystals), and five elements' mean surface energies within 21% of measurement; compounds' are untested."}, "notes": ["The surface stress is rough: in our test on one face of a metal, it went from 0.8 to 1.9 N/m with the mesh and the thickness.", "Layers, chains or molecules can stay where the learned potential left them, with forces under the limit, so the outer atoms' moves are unsure.", "The cut breaks no bond between nearest neighbours.", "The slab is bare and stoichiometric. A learned potential (PET-OMat) chose its cut and starting positions, from which r²SCAN+rVV10 relaxed it. A reconstruction may have been missed, and no other thickness was tried.", "The values leave out spin–orbit coupling."], "caution": "Some of these results are doubtful; see the notes after them.", "values": {"surface_energy_J_per_m2": 0.29, "cleavage_energy_meV_per_A2": 35.7, "work_function_eV": 2.72, "tensile_surface_stress_averaged_over_directions_N_per_m": 0.0, "outer_atoms_move_out_from_slab_middle_A": {"Ba": 0.0}}, "structure": {"cell": {"a": 9.194, "c": 22.523}, "sites": [["Ba", "6c", 0, 0, 0.2426], ["Ba", "18h", 0.1659, 0.8341, 0.0933], ["Pt", "9d", 0.5, 0, 0.5], ["P", "3b", 0, 0, 0.5]], "relaxed_in": "r²SCAN+rVV10", "starting_structure": "a calculated one from the Alexandria database", "slab": {"atoms": 24, "thickness_A": 15.0, "surface_cell": {"a": 9.19, "b": 9.19, "gamma": 120.0}}}, "ground_state": {"method": "r²SCAN+rVV10", "program": "dft", "energy_above_hull_meV_per_atom": 45, "magnetic_order": "none"}, "notes_on_the_results": {"notes": ["Those differ slightly, which adds to the error of any difference between the runs, and can by itself fail a check."]}, "run_times": {"this_property": ["The learned potential PET-OMat, first guess at the structure, which DFT may not use (12 atoms): 10 s on 4 vCPUs (Intel Xeon).", "The learned potential PET-OMat, screening and relaxations of candidate slabs, 3 runs (at most 112 atoms): from 56 s (1 face) to 3.6 min (12 faces) on 16 vCPUs, summing to 7.5 min.", "r²SCAN+rVV10 relaxation in a fixed cell, 4 runs (cell with vacuum): from 41 s (24 atoms, 16 k-points, 4 steps) to 12 min (48 atoms, 8 k-points, 20 steps) on 16 vCPUs, summing to 24 min.", "r²SCAN+rVV10 single point (24 atoms, 36 k-points, cell with vacuum): 73 s on 16 vCPUs (Intel Xeon).", "r²SCAN+rVV10 single point, 6 runs: from 32 s (12 atoms, 324 k-points) to 5.3 min (48 atoms, 18 k-points, cell with vacuum) on 16 vCPUs, summing to 15 min.", "Together these used 13 vCPU-hours.", "These runs were for 4 cuts of its faces together."]}}